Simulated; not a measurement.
{"formula": "ScAu6Zn8", "space_group": "R-3", "property": "plasma frequency and Fermi velocity", "method": {"name": "r²SCAN", "program": "The DFT code and BoltzTraP2 26.3.1", "known_error": "In our tests on 28 metals, its plasma frequencies missed the measured ones by 13% in the median and were mostly too high, most of all in the magnets Fe and FeSn, at 1.7 and 2.6 times the measured."}, "notes": ["BoltzTraP2 interpolated the bands from 2892 irreducible k-points. The sums over the Fermi surface are at 300 K, without spin–orbit coupling. The plasma frequency is Drude's, unscreened. All electrons are taken to have one mean free path λ, which isn't calculated. Correlations that make electrons heavier are left out."], "values": {"plasma_frequency_eV": 4.37, "rms_fermi_velocity_1e5_m_per_s": 6.81, "resistivity_times_mean_free_path_1e-16_ohm_m2": 18.9, "lowest_plasma_frequency_eV": 4.11, "highest_plasma_frequency_eV": 4.5, "resistivity_times_mean_free_path_along_best_axis_1e-16_ohm_m2": 18.0, "resistivity_times_mean_free_path_along_worst_axis_1e-16_ohm_m2": 20.8}, "structure": {"cell": {"a": 7.587, "c": 15.97}, "sites": [["Sc", "3a", 0, 0, 0], ["Au", "18f", 0.0017, 0.3448, 0.0553], ["Zn", "6c", 0, 0, 0.3332], ["Zn", "18f", 0.0004, 0.3222, 0.8811]], "relaxed_in": "r²SCAN", "starting_structure": "a calculated one from the Alexandria database"}, "ground_state": {"method": "r²SCAN", "program": "dft", "energy_above_hull_meV_per_atom": 55, "magnetic_order": "none"}, "notes_on_the_results": {"notes": ["The plasma frequency is 4.50 eV in the ab plane and 4.11 along c, with a root mean square of 4.37. On their own k-mesh, these sums have 0.28 states per eV and atom at the Fermi level.", "The resistivity times λ is 18.0 × 10⁻¹⁶ Ω m² in the ab plane and 20.8 along c, with a harmonic mean of 18.9."]}, "run_times": {"this_property": ["r²SCAN single point with band energies, 12 runs (15 atoms, 162 k-points): from 15 s (bands at 56 k-points) to 2.7 min (bands at 964 k-points) on 16 vCPUs, summing to 9.2 min.", "BoltzTraP2, band interpolation and Boltzmann transport, 5 runs (15 atoms, 5 bands): from 4 s (56 irreducible k-points) to 67 s (2,892 irreducible k-points) on 4 vCPUs (AMD EPYC), summing to 95 s.", "Together these used 2.6 vCPU-hours."]}}